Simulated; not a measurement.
{"formula": "CdICl", "space_group": "P2_1/m", "property": "relaxed structure and formation energy", "method": {"name": "r²SCAN+rVV10", "program": "our DFT code", "known_error": "On layered crystals in our tests, it missed measured formation enthalpies by 0.08 eV per atom and volumes by 1.9% on average. Its competing phases and elements may have used any of our builds. Put on one zero, their energies agreed within 0.13 meV per atom in nine of ten, but about one magnetic run in fifty ended in another state."}, "notes": ["A learned potential took the relaxation's first steps, and DFT finished it. No distortion of lower symmetry was looked for, except any that an order of spins or orbitals brings, so the crystal may be unstable against one.", "The values with spin–orbit coupling rest on a further run, with no atom moved. All the others leave it out.", "The hull is built from a list of measured and predicted phases of these elements, in the same method. Most of those were relaxed by a learned potential and then loosely by DFT, which in a few left the potential's cell as it was.", "The formation energy is relative to hcp Cd, solid I₂ and Cl₂ molecules.", "The gap of a halide in r²SCAN+rVV10 is typically 25 to 35% too narrow, by our tests.", "With spin–orbit coupling a gap in r²SCAN+rVV10 is usually too narrow, so it needn't be nearer the real one than the gap without."], "structure": {"cell": {"a": 6.891, "b": 4.08, "c": 6.758, "beta": 95.69}, "sites": [["Cd", "2e", 0.2453, 0.25, 0.5037], ["I", "2e", 0.6087, 0.25, 0.7663], ["Cl", "2e", 0.8989, 0.25, 0.2964]], "relaxed_in": "r²SCAN+rVV10", "before_relaxation": {"source": "a calculated one from the Alexandria database", "space_group": "P2_1/m", "cell": {"a": 7.022, "b": 4.166, "c": 7.252, "beta": 97.1}, "sites": [["Cd", "2e", 0.2452, 0.25, 0.4981], ["I", "2e", 0.6103, 0.25, 0.7509], ["Cl", "2e", 0.8925, 0.25, 0.3118]]}}, "values": {"formation_energy_eV_per_atom": -1.054, "energy_above_hull_meV_per_atom": 16, "cohesive_energy_eV_per_atom": 2.42, "band_gap_eV": 2.92, "gap_is_direct": false, "least_direct_gap_eV": 2.97, "density_g_per_cm3": 4.83, "volume_Å3_per_atom": 31.51, "magnetic_order": "none", "formation_energy_with_spin_orbit_eV_per_atom": -1.045, "band_gap_with_spin_orbit_eV": 2.75, "least_direct_gap_with_spin_orbit_eV": 2.82, "dimensions_of_bonding": 2, "is_polar": false, "nearest_neighbours_Å": {"Cd–Cl": 2.65, "Cd–I": 2.92}, "neighbours": {"Cd": "3 Cl (1 at 2.65 and 2 at 2.69 Å) and 3 I (1 at 2.92 and 2 at 2.98 Å) [CdCl₃I₃ octahedron, angles 85 to 99°]", "I": "3 Cd (1 at 2.92 and 2 at 2.98 Å)", "Cl": "3 Cd (1 at 2.65 and 2 at 2.69 Å)"}, "shortest_distances_of_other_pairs_Å": {"Cd–Cd": 3.94}, "lowest_mixture_of_other_formulas": [{"formula": "CdCl2", "space_group": "R-3m", "share_of_atoms": 0.5, "formation_energy_eV_per_atom": -1.429, "structure_is_from": "the Materials Project"}, {"formula": "CdI2", "space_group": "P6_3mc", "share_of_atoms": 0.5, "formation_energy_eV_per_atom": -0.71, "structure_is_from": "the Materials Project"}], "energy_above_that_mixture_meV_per_atom": 16}, "notes_on_the_results": {"notes": ["Through its 3 I and 3 Cl, Cd shares edges with 6 Cd.", "The strongest bonds, judged by their lengths, form layers, and the shortest contact between those is I–Cl at 3.93 Å.", "An estimate puts this formula's other structure higher. It rests on a stored DFT result in VASP's r²SCAN, shifted by a fit to the scale of our DFT code's r²SCAN+rVV10. Only the shift depends on a structure that a learned potential relaxed.", "No moments survive from a start with parallel spins.", "The band gap is indirect, from the zone-boundary point k = (0.5, 0, 0) to Γ. The least direct gap lies at Γ. Here k is in the reciprocal axes of the conventional cell."]}, "run_times": {"relaxation_and_ground_state": ["The learned potential PET-MAD, first guess at the structure, which DFT may not use (6 atoms): 13 s on 4 vCPUs (AMD EPYC).", "Our DFT code, r²SCAN+rVV10 single point, 2 runs (6 atoms): 11 s (48 k-points, spin-polarised) and 13 s (32 k-points) on 4 vCPUs (Intel Xeon).", "Our DFT code, r²SCAN+rVV10 relaxation (6 atoms, 48 k-points, 8 steps): 17 s on 4 vCPUs (Intel Xeon).", "Our DFT code, r²SCAN+rVV10 relaxation (6 atoms, 192 k-points, 3 steps): 9 s on 16 vCPUs (Intel Xeon).", "Our DFT code, r²SCAN+rVV10 single point with band energies, 2 runs (6 atoms, 48 k-points): 8 s (bands at 10 k-points) and 12 s (bands at 120 k-points) on 4 vCPUs (Intel Xeon).", "Our DFT code, r²SCAN+rVV10+SOC single point with band energies, 2 runs (6 atoms, 32 k-points): 12 s (bands at 12 k-points) and 13 s (with a search for the band edges over many further k-points) on 16 vCPUs (Intel Xeon).", "Together these used 14 vCPU-minutes."]}}